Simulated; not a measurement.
{"formula": "LiTl4Pa3Se8", "space_group": "R-3m", "property": "relaxed structure and formation energy", "method": {"name": "r²SCAN+rVV10", "program": "dft", "known_error": "On compounds of Pa to Cm in our tests, with or without rVV10, it missed over 50 measured formation enthalpies by 0.07 to 0.08 eV per atom and 147 volumes by 2.2% on average. Its competing phases and elements may have used any of our builds. Put on one zero, their energies agreed within 0.13 meV per atom in nine of ten, but about one magnetic run in fifty ended in another state."}, "notes": ["A learned potential took the relaxation's first steps, and DFT finished it. No distortion of lower symmetry was looked for, except any that an order of spins or orbitals brings, so the crystal may be unstable against one.", "The values with spin–orbit coupling rest on a further run, with no atom moved and the spins started along c. All the others leave it out. With Pa to Cm we haven't tested the coupling's effect on the formation energy against measurement, and it can differ much between functionals and between programs.", "The hull is built from a list of measured and predicted phases of these elements, in the same method. Most of those were relaxed by a learned potential and then loosely by DFT, which in a few left the potential's cell as it was.", "In our tests the cohesive energies of Th to Cm missed by up to 1 eV per atom.", "Without spin–orbit coupling, which lowers free atoms of Tl, Pb, Bi and Po, the cohesive energy is too high.", "The states at the Fermi level are averaged over about 0.1 eV.", "A label such as Tl1 counts that element's sites, in the structure's order.", "The formation energy is relative to bcc Li, hcp Tl, tetragonal Pa and trigonal Se.", "Our list of phases has no other structure of this formula, so none was compared.", "Few compounds of Pa have been made, so a missing competing phase is likelier than usual.", "A partly filled 5f shell has several states in r²SCAN, and a calculation can end in one that is up to 0.1 eV per atom above the lowest, with another gap and another ranking of the magnetic orders.", "The moments on protactinium are the spins alone, without the orbital moment, which opposes the spin and is usually as large or larger. The real moments on protactinium, and their order, may be quite different, or they may vanish.", "Protactinium has no stable isotope, so this crystal is radioactive.", "r²SCAN puts the filled 5f levels of protactinium too high and the empty ones too low, which can close a gap.", "r²SCAN+rVV10 can give a metal moments that are too large, or that the real one lacks, and can choose the wrong order."], "caution": "Some of these results are doubtful; see the notes after them.", "values": {"formation_energy_eV_per_atom": -1.166, "energy_above_hull_meV_per_atom": 37, "cohesive_energy_eV_per_atom": 4.49, "band_gap_eV": 0.0, "states_at_fermi_level_per_eV_per_atom": 0.33, "unenhanced_sommerfeld_coefficient_mJ_per_K2_per_mol_of_atoms": 0.77, "density_g_per_cm3": 7.77, "volume_Å3_per_atom": 28.7, "magnetic_order": "antiferromagnetic", "kind_of_order_is_decided_in_this_method": false, "net_moment_μB_per_formula_unit": 0.0, "formation_energy_with_spin_orbit_eV_per_atom": -1.131, "band_gap_with_spin_orbit_eV": 0.0, "states_at_fermi_level_with_spin_orbit_per_eV_per_atom": 0.37, "dimensions_of_bonding": 3, "is_polar": false, "nearest_neighbours_Å": {"Pa–Se": 2.86, "Li–Se": 2.89, "Tl–Se": 3.27}, "neighbours": {"Li": "6 Se at 2.89 Å [LiSe₆ octahedron]", "Tl1": "6 Se at 3.29 Å [TlSe₆ octahedron, angles 77 to 103°]", "Tl2": "6 Se (2 at 3.27 and 4 at 3.31 Å) [TlSe₆ octahedron, angles 78 to 102°]", "Pa": "6 Se (4 at 2.86 and 2 at 2.90 Å) [PaSe₆ octahedron]", "Se1": "3 Pa at 2.90 Å and 3 Tl at 3.27 Å", "Se2": "2 Pa at 2.86 Å, 1 Li at 2.89 Å and 3 Tl (1 at 3.29 and 2 at 3.31 Å)"}, "lowest_mixture_of_other_formulas": [{"formula": "Tl2PaSe3", "space_group": "Fddd", "share_of_atoms": 0.562, "formation_energy_eV_per_atom": -1.08, "structure_is_from": "Alexandria"}, {"formula": "PaSe2", "space_group": "Pnma", "share_of_atoms": 0.188, "formation_energy_eV_per_atom": -1.637, "structure_is_by_analogy": true}, {"formula": "Li2PaSe3", "space_group": "Fddd", "share_of_atoms": 0.188, "formation_energy_eV_per_atom": -1.537, "structure_is_by_analogy": true}, {"formula": "Tl", "share_of_atoms": 0.062}], "energy_above_that_mixture_meV_per_atom": 37}, "structure": {"cell": {"a": 8.26, "c": 23.316}, "sites": [["Li", "3a", 0, 0, 0], ["Tl", "3b", 0, 0, 0.5], ["Tl", "9d", 0.5, 0, 0.5], ["Pa", "9e", 0.5, 0, 0], ["Se", "6c", 0, 0, 0.2628], ["Se", "18h", 0.1653, 0.8347, 0.5982]], "relaxed_in": "r²SCAN+rVV10", "before_relaxation": {"source": "a calculated one from the Alexandria database", "space_group": "R-3m", "cell": {"a": 8.326, "c": 23.559}, "sites": [["Li", "3a", 0, 0, 0], ["Tl", "3b", 0, 0, 0.5], ["Tl", "9d", 0.5, 0, 0.5], ["Pa", "9e", 0.5, 0, 0], ["Se", "6c", 0, 0, 0.2643], ["Se", "18h", 0.1643, 0.8357, 0.5994]]}}, "notes_on_the_results": {"notes": ["Through its 6 Se, Li shares edges with 6 Tl and 6 Pa, and corners with 6 Tl. Through its 6 Se, Tl1 shares edges with 6 Tl and 6 Pa, and corners with 6 Li. Through its 6 Se, Tl2 shares edges with 2 Li, 6 Tl and 4 Pa, and corners with 6 Pa. Through its 6 Se, Pa shares edges with 2 Li, 6 Tl and 4 Pa, and corners with 6 Tl.", "The magnetic order is undecided, since the lowest states are too close to rank with confidence."]}, "run_times": {"relaxation_and_ground_state": ["The learned potential PET-MAD, first guess at the structure, which DFT may not use (16 atoms): 14 s on 4 vCPUs (AMD EPYC).", "r²SCAN+rVV10 single point, 2 runs (16 atoms): 10 s (108 k-points, light settings) and 13 s (25 k-points, spin-polarised) on 4 vCPUs (AMD EPYC).", "r²SCAN+rVV10 single point, 9 runs (spin-polarised, light settings): from 6 s (16 atoms, 108 k-points) to 74 s (64 atoms, 64 k-points) on 16 vCPUs, summing to 4.0 min.", "r²SCAN+rVV10 relaxation, 4 runs (spin-polarised): from 24 s (16 atoms, 108 k-points, 6 steps) to 56 s (32 atoms, 256 k-points, 2 steps) on 16 vCPUs, summing to 2.3 min.", "r²SCAN+rVV10 single point with band energies (32 atoms, 256 k-points, bands at 35 k-points, spin-polarised): 63 s on 16 vCPUs (AMD EPYC).", "r²SCAN+rVV10 single point with density of states (32 atoms, 25 k-points, 200-point k-mesh for the density of states, spin-polarised): 31 s on 16 vCPUs (Intel Xeon).", "r²SCAN+rVV10+SOC single point with density of states (32 atoms, 25 k-points, 200-point k-mesh for the density of states): 3.2 min on 16 vCPUs (Intel Xeon).", "Together these used 3.0 vCPU-hours."]}}